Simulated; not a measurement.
{"formula": "MgPd9Sn2", "space_group": "P4/mmm", "property": "plasma frequency and Fermi velocity", "method": {"name": "r²SCAN", "program": "The DFT code and BoltzTraP2 26.3.1", "known_error": "In our tests on 28 metals, its plasma frequencies missed the measured ones by 13% in the median and were mostly too high, most of all in the magnets Fe and FeSn, at 1.7 and 2.6 times the measured."}, "notes": ["BoltzTraP2 interpolated the bands from 702 irreducible k-points. The sums over the Fermi surface are at 300 K, without spin–orbit coupling. The plasma frequency is Drude's, unscreened. All electrons are taken to have one mean free path λ, which isn't calculated. Correlations that make electrons heavier are left out."], "values": {"plasma_frequency_eV": 3.63, "rms_fermi_velocity_1e5_m_per_s": 3.54, "resistivity_times_mean_free_path_1e-16_ohm_m2": 15.3, "lowest_plasma_frequency_eV": 3.39, "highest_plasma_frequency_eV": 3.74, "resistivity_times_mean_free_path_along_best_axis_1e-16_ohm_m2": 15.3, "resistivity_times_mean_free_path_along_worst_axis_1e-16_ohm_m2": 15.3}, "structure": {"cell": {"a": 3.993, "c": 11.86}, "sites": [["Mg", "1a", 0, 0, 0], ["Pd", "1c", 0.5, 0.5, 0], ["Pd", "2e", 0, 0.5, 0.5], ["Pd", "2h", 0.5, 0.5, 0.3328], ["Pd", "4i", 0, 0.5, 0.1644], ["Sn", "2g", 0, 0, 0.3297]], "relaxed_in": "r²SCAN", "starting_structure": "a calculated one from the Alexandria database"}, "ground_state": {"method": "r²SCAN", "program": "dft", "energy_above_hull_meV_per_atom": 11, "magnetic_order": "none"}, "notes_on_the_results": {"notes": ["The plasma frequency is 3.74 eV in the ab plane and 3.39 along c, with a root mean square of 3.63. On their own k-mesh, these sums have 0.63 states per eV and atom at the Fermi level."]}, "run_times": {"this_property": ["r²SCAN single point with band energies (12 atoms, 256 k-points, bands at 50 k-points): 25 s on 4 vCPUs (AMD EPYC).", "r²SCAN single point with band energies, 6 runs (12 atoms, 256 k-points): from 13 s (bands at 126 k-points) to 30 s (bands at 320 k-points) on 16 vCPUs (AMD EPYC), summing to 2.3 min.", "BoltzTraP2, band interpolation and Boltzmann transport, 4 runs (12 atoms, 10 bands): from 4 s (126 irreducible k-points) to 7 s (702 irreducible k-points) on 4 vCPUs (AMD EPYC), summing to 22 s.", "Together these used 40 vCPU-minutes."]}}